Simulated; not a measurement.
{"property": "capture of carriers at a defect's level", "host": "wurtzite GaN", "formula": "GaN", "space_group": "P6_3mc", "defect": "F on a site of N next to F on a site of N", "symbol": "F_N–F_N", "level": "(+3/+2)", "method": "Every value is calculated by DFT, and not measured, in our plane-wave PAW DFT code. Each is under its method's name: the screened hybrid HSE06; DD-r²SCAN, which is r²SCAN with a share of 1/ε∞ = 0.184 of unscreened exact exchange; the middle-range hybrid HISS; or plain r²SCAN, whose gap is too narrow. The cell has 156 sites, on r²SCAN's lattice, with one mean-value k-point and smooth cutoffs centred on 510 eV (HSE06 and HISS) and 570 eV (DD-r²SCAN and r²SCAN). Each charge's start came from a search of many sites, shapes and spins in r²SCAN and HSE06, on an earlier build. HSE06 relaxed those starts. To find two states that a downhill path joins, one charge's structure is then given the other charge and relaxed. Each method relaxed both states at those spins, and followed each along the line through the minima, with closed shells kept unpolarised. Lower electronic states were searched for at both minima's structures, and not at the other points. The points take a looser SCF tolerance than the default, which moved a test's energy by under 0.2 meV. Where the carrier leaves its orbital on the defect, the difference of the two curves is extended as a straight line. Levels have Kumagai and Oba's correction (Phys. Rev. B 89, 195205), and count from that method's own band edges. The ions beyond the cell are added, as a second vibration that a point charge displaces, to the relaxation energies, Huang–Rhys factors, light, barriers and cross-sections. Cross-sections follow Alkauskas, Yan and Van de Walle (Phys. Rev. B 90, 075202), on each method's anharmonic curves. All take HSE06's electron–phonon coupling with the bands within 26 meV of the edge, uncorrected for the cell's charge, and a point charge's Sommerfeld factor at HSE06's harmonic mean mass. That analysis is by our own code. There is no spin–orbit coupling, dispersion term, vibrational entropy or narrowing of the gap by vibrations.", "lab_check": {"result": "This kind missed most of the marks that were set before it was compared with measurements. Only its levels passed. The figures are HSE06's, mostly for Si, Ge and GaN, and no gate oxide or silicon nitride was checked.", "levels": "Passed in HSE06 and DD-r²SCAN, and missed in the other two. 55 of 57 were found, and missed by 0.13 eV on average (10% of the gap), and by up to 0.67. DD-r²SCAN's missed by 0.13, HISS's by 0.18 and r²SCAN's by 0.28. Differences within a host missed by 0.14 eV, which is 90% of their mean size, though those over 0.2 eV had the right sign in 93% of pairs. The only three in oxides (Ga₂O₃ and ZnO) were all about 0.4 eV too shallow (34 to 71% of their depth). HSE06's gaps of GaN and AlN are 8% too narrow, and the other hybrids' 5 to 16% too wide. Oxides' gaps may be further off.", "relaxation_energies": "Missed. 20 were too large by 0.17 eV on average (53% of the measured mean), as an offset and not a factor, and the other hybrids' were larger still. In GaN about 0.07 eV of that comes from how the measured ones are defined. Changes within a host were good to 28%, and those over 0.1 eV had the right sign in 96% of pairs. Ten phonon energies were 37% too low, largely as they leave out the ions beyond the cell.", "light": "Missed. All 16 energies were too low, by 0.45 eV on average (17%; DD-r²SCAN's missed by 12% and HISS's by 11%) and by up to 1.3 in ZnO, though changes over 0.2 eV within a host all had the right sign. Ten widths in GaN were within 11% on average, but their order was unreliable.", "cross_sections": "Missed badly. 30 of 44 got a value. The 16 that release under three times their relaxation energy were off by a median factor of 10, and by up to 10⁵. The other 14 were off by a median factor of about 6,000, and by up to 10¹⁰ or more, nearly all too low, as were all 7 at attractive centres.", "barriers": "Missed. The cross-sections' own had a value for only 11, which missed by 0.02 eV on average, or as much as their size. Of the 16 classical barriers on the curves, 8 were under 0.1 eV, and the rest were 0.12 to 2.3 eV. So a high barrier or a small cross-section here doesn't show that the real capture is slow."}, "known_error": "A random sample, of 69 levels of 25 defects, was repeated in HSE06 in a cell about twice as large, at one k-point. In gaps over 2 eV the levels moved by 0.3% of the gap on average, the relaxation energies by 1.5% of their mean and the barriers by 5% of theirs. In narrower gaps those were 1.3%, 7% and 27%, the last mostly in a few cases. Cross-sections typically moved under twofold, but at worst by over 10⁵ (in Ge). By the later, fuller set of those repeats, about one in nine distances between the minima, and one in seven Huang–Rhys factors, moved by 10% or more. Searching 26 crossings in all coordinates changed their barriers by about 20% of their mean, and lowered 5 by over 0.1 eV. In a small cell, VASP's HSE06 repeated 172 sums of the two relaxation energies to 0.3% of their mean in the wider gaps, and to 0.5% in the narrower. In one more it ended in another electronic state, and was 55% higher. A barrier that rests on an extended curve is rough. Searching 61 defects again, with three times the random moves, found a lower state at 7 of their 183 stable charges (4%).", "definitions": "Q is the mass-weighted distance along the straight line from the higher charge's minimum (x = 0) to the lower's (x = 1). A charge's relaxation energy is its energy at the other's structure above its own minimum. Its phonon energy is from the cell's curvature along Q about that minimum, and its Huang–Rhys factor counts the phonons in its relaxation. A barrier on the curves is the least classical energy at which the two states meet, with the carrier at its band's edge. Tunnelling or a crossing off the line can make a real activation energy far lower, and a repulsive centre's field adds to it. Marcus's is (released − λ)²/4λ, for the mean relaxation energy λ, where the two are within twofold. A capture is inverted if it releases more than the final charge's relaxation energy. Light's energies are vertical ones, between the level and that band's edge. They're given where they lie in the gap and both charges keep the carrier on the defect, and don't show that it glows. A width is at half height, for a Gaussian. It takes one vibration along the line for all those in the cell, and so is narrower than they would give wherever soft and stiff ones both take part. A cross-section is for direct capture by many phonons alone, into one final structure, and is the coefficient over √(3kT/m), with the density-of-states mass. It leaves out capture through excited or hydrogen-like states, other vibrations, Auger capture and light, so a real one can be far larger. The carrier is taken to be in its band, though many oxides trap holes by themselves. A host's atom between the sites, with an empty site beside it, has sometimes just swung aside by about 1 Å, with its bonds whole. A small v is a vacancy.", "notes_with_values_in_HSE06_unless_they_name_another_method": ["Some of these results are doubtful; see the notes after them."], "band_gap_eV": {"HSE06": 3.21, "DD-r²SCAN": 3.69, "HISS": 4.06, "r²SCAN": 2.36}, "level_above_valence_band_eV": {"HSE06": 1.26, "DD-r²SCAN": 1.53, "HISS": 1.75, "r²SCAN": 0.7}, "distance_between_the_minima_u½Å": {"HSE06": 5.75, "DD-r²SCAN": 5.89, "HISS": 5.93, "r²SCAN": 5.81}, "longest_move_of_an_atom_Å": {"HSE06": 0.6, "DD-r²SCAN": 0.62, "HISS": 0.63, "r²SCAN": 0.61}, "part_of_each_relaxation_energy_from_ions_beyond_the_cell_eV": 0.14, "states": [{"charge": 3, "net_spin_μB": 1, "structure_in_HSE06": "One F lies 0.31 Å from a 4-fold site of N, with 4 Ga at 2.10 to 2.40 Å. One F lies 0.45 Å from a 4-fold site of N, with 4 Ga at 2.10 to 2.45 Å. Those two atoms are 3.87 Å apart.", "relaxation_energy_eV": {"HSE06": 1.4, "DD-r²SCAN": 1.46, "HISS": 1.59, "r²SCAN": 1.28}, "phonon_energy_meV": {"HSE06": 19, "DD-r²SCAN": 19, "HISS": 20, "r²SCAN": 18}, "Huang_Rhys_factor": {"HSE06": 68.0, "DD-r²SCAN": 70.0, "HISS": 74.0, "r²SCAN": 63.0}}, {"charge": 2, "net_spin_μB": 0, "structure_in_HSE06": "One F lies 0.79 Å from a 4-fold site of N, with 3 Ga at 1.95 to 2.27 Å. One F lies 0.47 Å from a 4-fold site of N, with 4 Ga at 2.05 to 2.43 Å. Those two atoms are 4.36 Å apart.", "relaxation_energy_eV": {"HSE06": 0.95, "DD-r²SCAN": 0.98, "HISS": 1.04, "r²SCAN": 0.89}, "phonon_energy_meV": {"HSE06": 21, "DD-r²SCAN": 21, "HISS": 21, "r²SCAN": 21}, "Huang_Rhys_factor": {"HSE06": 40.0, "DD-r²SCAN": 41.0, "HISS": 43.0, "r²SCAN": 38.0}}], "electron_capture": {"reaction": "F_N–F_N(+3) + e⁻ → F_N–F_N(+2)", "centre": "attractive", "energy_released_eV": {"HSE06": 1.95, "DD-r²SCAN": 2.16, "HISS": 2.31, "r²SCAN": 1.66}, "barrier_on_the_curves_eV": {"HSE06": "not found, as the level stops moving", "DD-r²SCAN": "not found, as the level stops moving", "HISS": "not found, as the level stops moving", "r²SCAN": "not found, as the level stops moving"}, "Marcus's_barrier_eV": {"HSE06": 0.13, "DD-r²SCAN": 0.18, "HISS": 0.19, "r²SCAN": 0.08}, "emitted_light_eV": {"HSE06": 1.0, "DD-r²SCAN": 1.18, "HISS": 1.27, "r²SCAN": 0.77}, "its_width_at_0_K_eV": {"HSE06": 0.31, "DD-r²SCAN": 0.31, "HISS": 0.32, "r²SCAN": 0.3}, "absorbed_light_that_frees_the_carrier_eV": {"DD-r²SCAN": 3.61, "HISS": 3.9}, "no_cross_section": "The curves give none."}, "hole_capture": {"reaction": "F_N–F_N(+2) + h⁺ → F_N–F_N(+3)", "centre": "repulsive", "energy_released_eV": {"HSE06": 1.26, "DD-r²SCAN": 1.53, "HISS": 1.75, "r²SCAN": 0.7}, "barrier_rests_on_an_extended_curve_in": "DD-r²SCAN", "barrier_on_the_curves_eV": {"HSE06": 0.0, "DD-r²SCAN": 0.0, "HISS": 0.0, "r²SCAN": 0.08}, "Marcus's_barrier_eV": {"HSE06": 0.0, "DD-r²SCAN": 0.02, "HISS": 0.04, "r²SCAN": 0.03}, "emitted_light_eV": {"DD-r²SCAN": 0.08, "HISS": 0.16}, "absorbed_light_that_frees_the_carrier_eV": {"HSE06": 2.21, "DD-r²SCAN": 2.51, "HISS": 2.79, "r²SCAN": 1.59}, "doubts_on_the_cross_section": "The coupling along the line is very weak, as it is where symmetry forbids it, so other vibrations, or a band just past the edge, may carry the capture. A point charge overstates the repulsion of so heavy or weakly screened a carrier.", "direct_multiphonon_cross_section_at_300_K_cm²": {"HSE06": 1e-20, "DD-r²SCAN": 1.3e-20, "HISS": 1.1e-20, "r²SCAN": 5.4e-22}, "its_range_among_the_hybrids_in_decades": 0.1, "in_HSE06": {"coupling_eV_per_u½Å": 0.0014, "coupling_taken_at": "F_N–F_N(+3)", "Sommerfeld_factor_at_300_K": 7.2e-05, "coefficient_at_300_K_cm³_per_s": 1e-13, "cross_section_cm²": {"150 K": 6.9e-22, "450 K": 3.4e-20}, "its_activation_energy_near_300_K_eV": 0.08}}, "agreement_between_methods": {"the_level_lies": {"in the gap's lower half": "HSE06, DD-r²SCAN, HISS and r²SCAN"}, "the_electron's_capture_is": {"inverted": "HSE06, DD-r²SCAN, HISS and r²SCAN"}, "the_hole's_capture_is": {"not inverted": "HSE06 and r²SCAN", "inverted": "DD-r²SCAN and HISS"}, "range_of_λ_among_the_hybrids_as_percent_of_its_mean": 12}, "atoms_in_HSE06": {"orbital_that_takes_the_carrier": "By Löwdin's projections at x = 0.5 and one k-point, which can make like atoms differ, it has 37% on Ga7 (mostly p), 10% on Ga6 (mostly p), 7% on N5 (mostly p) and 7% on N4 (mostly p), and 7% on the half of the atoms that is furthest from the defect.", "bonds_and_near_distances_that_change_most_Å_from_+3_to_+2": ["Ga6–F1 2.169 → 2.552", "Ga4–F1 2.103 → 1.949", "Ga3–F1 2.103 → 1.949", "Ga6–N1 1.891 → 2.032", "Ga7–N5 1.893 → 1.977", "Ga7–N4 1.893 → 1.975"], "columns": "atom | place at x = 0, in Å from the defect's middle | move to x = 1, in Å | moments at x = 0 and 1, in μB | Bader charges likewise", "nearest_atoms": ["F1 | 1.00 -0.58 1.55 | 0.52 -0.30 0.09 | 0.05 0.00 | -0.86 -0.86", "F2 | -1.00 0.58 -1.55 | 0.00 0.00 -0.06 | 0.07 0.00 | -0.86 -0.85", "Ga1 | -2.46 -0.64 -0.66 | -0.03 -0.01 0.00 | 0.02 0.00 | 1.72 1.71", "Ga2 | -0.68 2.45 -0.66 | 0.00 0.03 0.00 | 0.02 0.00 | 1.72 1.70", "Ga3 | 2.75 0.50 2.00 | 0.08 0.01 0.02 | 0.01 0.00 | 1.71 1.73", "Ga4 | 0.94 -2.63 2.00 | 0.03 -0.08 0.02 | 0.01 0.00 | 1.71 1.73", "Ga5 | -0.69 0.40 -3.64 | -0.01 0.00 0.01 | 0.01 0.00 | 1.72 1.73", "Ga6 | -0.84 0.48 1.96 | 0.15 -0.09 -0.32 | 0.03 0.00 | 1.71 1.40", "Ga7 | 1.03 -0.59 -0.85 | -0.15 0.09 0.35 | 0.40 0.00 | 1.23 1.00", "N1 | -0.67 0.38 3.83 | 0.04 -0.03 -0.17 | 0.00 0.00 | -1.67 -1.65", "N2 | -2.26 -0.54 1.24 | -0.07 0.00 -0.01 | 0.02 0.00 | -1.67 -1.67", "N3 | -0.66 2.22 1.24 | -0.04 0.07 -0.01 | 0.02 0.00 | -1.67 -1.67", "N4 | 2.56 0.39 -1.36 | -0.09 -0.03 0.07 | 0.10 0.00 | -1.65 -1.67", "N5 | 0.94 -2.42 -1.36 | -0.02 0.10 0.07 | 0.10 0.00 | -1.66 -1.67"]}, "curves_in_HSE06": {"columns": "x | Q in u½Å | the cell's energy in eV above its own minimum, of F_N–F_N(+3) | of F_N–F_N(+2). Brackets mark a point that the curve leaves out, as one charge's electrons are changing their state there or before it, and a dash one that wasn't obtained.", "points": ["-1.22 | -7.04 | 2.613 | 3.990", "-0.92 | -5.28 | 1.413 | 2.743", "-0.62 | -3.57 | 0.618 | 1.858", "-0.32 | -1.86 | 0.159 | 1.246", "0.00 | 0.00 | 0.000 | 0.802", "0.17 | 0.96 | 0.038 | 0.621", "0.33 | 1.92 | 0.146 | 0.452", "0.50 | 2.87 | 0.319 | 0.291", "0.67 | 3.83 | 0.558 | 0.148", "0.83 | 4.79 | 0.866 | 0.042", "1.00 | 5.75 | 1.253 | 0.000", "1.31 | 7.55 | (2.184) | 0.206", "1.52 | 8.73 | (2.717) | 0.641", "1.73 | 9.95 | – | 1.444", "1.93 | 11.10 | – | 2.656"]}, "host_crystal": {"primitive_cell_Å": ["3.1839 0.0000 0.0000", "-1.5920 2.7574 0.0000", "0.0000 0.0000 5.1846"], "supercell_matrix": [[3, -1, 1], [-2, -3, 2], [1, -2, -2]], "nearest_image_Å": 12.6, "means_over_directions_in_r²SCAN": {"optical_permittivity": 5.43, "static_permittivity": 9.95, "mean_longitudinal_optical_phonon_meV": 91}, "masses_of_one_band_and_valley_in_HSE06": {"electron": {"density_of_states": 0.2, "harmonic_mean": 0.2}, "hole": {"density_of_states": 1.4, "harmonic_mean": 0.51}}}, "notes_on_the_results": {"notes_with_values_in_HSE06_unless_they_name_another_method": ["F_N–F_N(+3) is never the lowest charge (a negative U), by at least 0.20 eV: +4 and +2 are equal at 1.33 eV from the valence band's edge.", "This F_N–F_N(+2) lies 0.13 eV above the lowest that was found at that charge, and so is metastable. The level between the two charges' lowest states is at 1.13 eV from the valence band's edge.", "In the search for starts this pair at +3 lay above its separated parts at every Fermi level, so there it isn't bound, and would last only while they can't move.", "In HSE06, DD-r²SCAN, HISS and r²SCAN the level stops moving along the line before it reaches the conduction band. An excited state, which an extended curve may follow, or other motions could still take it there, so this doesn't show that electrons are captured slowly.", "In HSE06, DD-r²SCAN, HISS and r²SCAN an atom moves by over 0.6 Å, so one straight vibration describes the change only roughly."]}, "run_times": ["HSE06 relaxation and search for lower electronic states in our DFT code, 4 runs (156 atoms): 20 to 29 s each on one H100.", "HSE06 in our DFT code: both charges' relaxations, the points of both curves, and the searches for lower electronic states (156 atoms): 220 s on one H100.", "HSE06 relaxation of the perfect supercell, and band edges in the primitive cell, in our DFT code (156 atoms): 16 s on one H200.", "HSE06 electron–phonon couplings with the band edges in our DFT code (156 atoms): 141 s on one H100.", "DD-r²SCAN in our DFT code: both charges' relaxations, the points of both curves, and the searches for lower electronic states (156 atoms): 259 s on one H100.", "DD-r²SCAN relaxation of the perfect supercell, and band edges in the primitive cell, in our DFT code (156 atoms): 23 s on one H200.", "HISS in our DFT code: both charges' relaxations, the points of both curves, and the searches for lower electronic states (156 atoms): 225 s on one H100.", "HISS relaxation of the perfect supercell, and band edges in the primitive cell, in our DFT code (156 atoms): 27 s on one H200.", "r²SCAN in our DFT code: both charges' relaxations, the points of both curves, and the searches for lower electronic states (156 atoms): 916 s on 32 vCPUs (Intel Xeon 6975P-C).", "r²SCAN relaxation of the perfect supercell, and band edges in the primitive cell, in our DFT code (156 atoms): 24 s on 32 vCPUs (AMD EPYC)."]}